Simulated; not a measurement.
{"formula": "Sb2Se3", "space_group": "Pnma", "property": "the band gap in LAK, TASK, mTASK or HLE17, semilocal stand-ins for a hybrid", "method": {"name": "a meta-GGA made for gaps, starting from the crystal as relaxed in r²SCAN+rVV10", "program": "VASP 6.6.1", "settings": {"functional": "HLE17"}, "run_in": "HLE17", "in_general": "Each meta-GGA is self-consistent on the ground state's structure and magnetic order, without spin–orbit coupling. Against measured gaps, our mean signed errors for s–p semiconductors and for insulators over 4.5 eV were: TASK +0.1 and −0.5 eV, mTASK +0.4 and +0.5, LAK −0.2 and −2.4, HLE17 −0.3 and −1.7, and r²SCAN −0.6 and −2.5. All were low for oxides with empty d shells, and TASK averaged −0.7 in oxides and fluorides. VASP gives the levels, and our own scripts find the band edges. Any check in GPAW calls Libxc through a wrapper of our own for LAK and HLE17, and makes some of its PAW files afresh.", "caveats": ["HLE17's authors scaled its exchange and correlation empirically, partly to match semiconductors' measured band gaps, and this crystal may have been among those used."]}, "values": {"band_gap_in_HLE17_in_eV": 1.27, "excess_of_the_least_direct_gap_over_the_band_gap_in_HLE17_in_eV": 0.03}, "structure": {"cell": {"a": 12.01, "b": 3.989, "c": 11.599}, "sites": [["Sb", "4c", 0.0302, 0.25, 0.1708], ["Sb", "4c", 0.3551, 0.25, 0.9615], ["Se", "4c", 0.053, 0.25, 0.6287], ["Se", "4c", 0.2105, 0.25, 0.306], ["Se", "4c", 0.372, 0.25, 0.5541]], "relaxed_in": "r²SCAN+rVV10", "starting_structure": "a measured one from the Crystallography Open Database"}, "notes_on_the_results": {"notes": ["Band gap in HLE17, by VASP, on the structure that r²SCAN+rVV10 gave: 1.27 eV, indirect, from the zone-boundary point k = (0.5, 0, 0) to a point near k = (0, 0, 0.28). The least direct gap is 1.29 eV, at a point near k = (0, 0, 0.23). Here k is in the reciprocal axes of the conventional cell.", "Band gap in r²SCAN+rVV10 itself, by our DFT code in the ground state: 1.11 eV, indirect, from a point near k = (0, 0, 0.18) to a point near k = (0, 0, 0.33)."]}, "run_times": {"this_calculation": ["VASP, HLE17 ground state and band-edge search (20 atoms, 20 k-points): 12 min on 16 vCPUs (AMD EPYC)."]}}